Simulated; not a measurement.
{"material": "amorphous Ti₆₇Nb₂₅Si₈ oxide", "nominal_atomic_percent": {"Nb": 8.0, "O": 68.0, "Si": 2.56, "Ti": 21.44}, "how_its_cells_were_made": "The learned potential PET-MAD-S 1.6 cooled 6 melts of about 100 atoms (starting temperature 3200 to 3700 K) at 70 to 81 K/ps, with its pressure corrected to DFT's, to 45% of their starting temperature, and then to 300 K in a few ps. VASP, in r²SCAN+rVV10 without spin, then relaxed each glass's atoms and volume at 0 K. Springs kept the hot anions from pairing. So fast a quench leaves more disorder than a real glass has, and the composition may really crystallise or unmix.", "cell": "Number 2 of 6. One cell's values scatter about the glass's.", "atoms_in_the_cell": {"Nb": 8, "O": 68, "Si": 2, "Ti": 22}, "structure": {"method": "A learned potential's quench, last relaxed in r²SCAN+rVV10 by our DFT code.", "cubic_cell_side_angstrom": 10.727, "positions_angstrom": {"Nb": [[0.78, 0.73, 1.68], [0.34, 7.21, 6.5], [3.62, 3.08, 7.86], [3.29, 8.21, 9.94], [6.15, 7.9, 7.6], [6.29, 1.39, 3.72], [9.29, 2.22, 5.22], [9.05, 8.39, 0.79]], "O": [[0.74, 0.64, 10.56], [6.47, 0.32, 5.58], [6.37, 1.92, 1.88], [4.14, 5.59, 4.57], [0.44, 8.98, 5.68], [9.71, 4.98, 8.97], [1.21, 4.94, 4.51], [1.72, 2.3, 1.88], [5.29, 3.44, 6.66], [5.2, 2.38, 8.89], [10.31, 7.14, 10.69], [7.92, 6.59, 0.13], [9.15, 0.43, 6.14], [2.34, 7.11, 5.82], [9.61, 3.21, 3.52], [10.41, 5.46, 2.22], [4.29, 8.53, 1.01], [1.23, 7.73, 3.27], [9.87, 6.71, 5.16], [10.0, 7.53, 7.94], [6.79, 7.02, 5.66], [5.4, 10.45, 3.12], [4.75, 6.67, 6.76], [5.47, 0.29, 10.62], [4.57, 1.66, 4.71], [4.18, 0.74, 7.32], [5.82, 5.65, 2.0], [2.01, 7.62, 0.57], [7.6, 9.07, 6.93], [2.41, 5.63, 2.22], [5.81, 9.39, 8.78], [9.72, 1.19, 1.9], [8.12, 1.31, 3.87], [3.5, 4.79, 8.44], [0.31, 0.05, 3.86], [1.61, 2.99, 7.83], [9.51, 3.24, 0.19], [1.5, 4.58, 0.17], [6.17, 3.4, 3.92], [3.1, 9.96, 9.54], [6.31, 7.88, 3.48], [7.99, 1.09, 10.59], [9.95, 4.07, 5.82], [8.55, 7.45, 2.38], [8.57, 9.1, 9.81], [7.69, 3.48, 8.93], [7.16, 9.34, 1.07], [8.84, 9.0, 4.31], [2.95, 3.45, 5.93], [10.06, 2.28, 8.58], [3.88, 3.58, 3.0], [2.24, 10.17, 2.08], [2.08, 7.62, 8.48], [0.51, 1.98, 5.6], [3.77, 7.91, 3.56], [7.81, 2.72, 6.22], [7.53, 3.98, 1.47], [7.34, 6.73, 8.35], [2.9, 1.84, 9.39], [7.27, 0.74, 8.03], [1.18, 5.51, 7.15], [1.09, 0.21, 7.62], [4.92, 8.93, 5.93], [4.54, 7.18, 9.05], [8.15, 5.52, 3.72], [10.32, 9.38, 1.76], [4.31, 3.73, 0.59], [2.66, 10.57, 5.25]], "Si": [[9.27, 3.45, 9.35], [7.68, 10.64, 6.63]], "Ti": [[2.65, 8.48, 2.18], [6.72, 2.59, 7.74], [8.99, 6.59, 9.23], [5.03, 7.35, 4.91], [3.07, 6.4, 7.56], [1.0, 0.09, 5.77], [7.12, 10.37, 9.95], [0.99, 1.45, 8.87], [8.03, 7.35, 4.35], [2.75, 3.85, 1.47], [8.39, 2.21, 1.22], [2.43, 6.24, 4.06], [4.53, 3.64, 4.84], [5.73, 9.02, 2.13], [7.59, 5.76, 1.79], [10.53, 9.06, 3.73], [0.89, 6.0, 0.98], [5.58, 3.78, 1.95], [9.95, 4.91, 3.93], [4.43, 0.03, 5.74], [4.36, 0.61, 9.28], [1.04, 3.82, 6.23]]}}, "density": {"method": "The volume that VASP's r²SCAN+rVV10 gave after the learned potential's quench.", "known_error": "It was 4% from the measured density (root mean square) in 45 oxide glasses and dense films.", "g_per_cm3": 3.96}, "thermal_conductivity": {"method": "Calculated by the harmonic theory of Allen and Feldman, in r²SCAN+rVV10 without spin, by our plane-wave PAW DFT code. That relaxed the cell's atoms again at its volume, to 0.003 eV/Å, and found its force constants by perturbation theory, at 500 eV and Γ. They were interpolated to 4×4×4 wavevectors, with the long-ranged forces of the Born charges. A mode's diffusivity sums its couplings to the others by the heat flux, and we gave that sum's delta function a Gaussian's standard deviation of 1.2 meV, which is four spacings of the lower half of the modes. The modes have Bose–Einstein statistics, and the structure is frozen at every temperature. Anharmonicity, the long free paths of sound waves, any electrons' heat and a film's interfaces are left out.", "known_error": "It usually reads low, and it failed its check on films. For about 55 bulk oxide glasses at room temperature, it gave a median 0.8 of the measured value, and 0.65 to 1.1 for eight in ten. About a quarter of those were measured as diffusivities, which we multiplied by our own heat capacities. For 19 oxide and nitride films the median was 0.8 too, but that range was 0.5 to 1.6, and it predicted the changes between one laboratory's films no better than assuming none. In–Zn and In–Ga–Zn oxides read 0.45 to 0.75, and no oxide of Hf or Zr could be checked. Other temperatures are nearly unchecked, and the cold values can be much lower still, as Si₃N₄'s was at 100 K.", "at_300_k_w_per_m_k": 0.991, "along_x_y_and_z_at_300_k_w_per_m_k": [0.996, 1.05, 0.927], "by_temperature_w_per_m_k": {"100 K": 0.465, "150 K": 0.661, "200 K": 0.806, "250 K": 0.913, "300 K": 0.991, "400 K": 1.09, "500 K": 1.15, "600 K": 1.19}}, "dielectric_response": {"method": "Perturbation theory in r²SCAN+rVV10 by our DFT code, on a shifted 2×2×2 mesh, with the ions' part from the harmonic modes at Γ. One soft mode can dominate that part in a cell.", "known_error": "These weren't themselves checked against measurements. In 356 oxide cells both constants were a median 2% above those of a method in VASP, whose static constant erred by about 25% against measured oxides. That one was 1.6 to 1.8 times too high for five of nine films with much La or Zr, and only 0.4 to 0.6 of the four highest measured constants, those of Nb₂O₅, SrTa₂O₆, LaLuO₃ and a bismuth borate.", "electronic_dielectric_constant": 4.98, "static_dielectric_constant": 23.0, "mean_born_charges_e": {"Nb": 6.16, "O": -2.52, "Si": 3.97, "Ti": 5.18}}, "run_times": ["r²SCAN+rVV10 relaxation, perturbation theory with a field and Allen–Feldman sums in our DFT code (100 atoms): 596 s on 16 vCPUs (AMD EPYC)."]}